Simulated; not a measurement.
{"formula": "ZrB12", "space_group": "Fm-3m", "property": "vacancy", "of": {"defect": "Zr vacancy", "charge": 0}, "method": {"name": "r²SCAN supercell, relaxed in a fixed cell", "program": "dft", "known_error": "In 25 pure metals the vacancy's energy was 0.3 eV from the measured one on average and up to 1.1 eV off; no alloy or metallic compound was checked, and of magnetic compounds only two oxides, whose O vacancies were 0.3 and 0.9 eV too high."}, "notes": ["It is in a supercell of 104 atoms that repeats every 10.5 Å.", "In the compound the chemical potential of Zr is at most its element's, and wherever it is lower, the vacancy costs less by as much."], "values": {"formation_energy_with_its_atom_put_in_its_element_eV": 5.06, "the_same_with_no_atom_moved_eV": 5.12, "element_as": "ω-Zr (space group P6/mmm, lower in r²SCAN than its usual form)", "change_of_net_moment_muB": 0.0}, "structure": {"cell": {"a": 7.393}, "sites": [["Zr", "4a", 0, 0, 0], ["B", "48i", 0.5, 0.1696, 0.1696]], "relaxed_in": "r²SCAN", "starting_structure": "a measured one from the Crystallography Open Database"}, "ground_state": {"method": "r²SCAN", "program": "dft", "energy_above_hull_meV_per_atom": 17, "magnetic_order": "none"}, "notes_on_the_results": {"notes": ["Relaxing moves the nearest atoms: 24 B by 0.02 Å inwards on average.", "A learned potential (PET-OMat) gave DFT its first guess, and found no other low minimum by pushing the atoms around this vacancy."]}, "run_times": {"this_property": ["The learned potential PET-OMat, relaxations of a supercell with a vacancy (103 atoms, 1 defect position): 63 s on 16 vCPUs (AMD EPYC).", "r²SCAN relaxation in a fixed cell, 2 runs (3×3×3 k-mesh): 9 s (104 atoms, 4 steps) and 12 s (103 atoms, 5 steps) on 16 vCPUs (AMD EPYC).", "r²SCAN single point, 4 runs (103 atoms): from 11 s (3×3×3 k-mesh) to 26 s (6×6×6 k-mesh) on 16 vCPUs (AMD EPYC), summing to 72 s.", "r²SCAN single point, 2 runs (13 atoms): 6 s (6×6×6 k-mesh) and 8 s (12×12×12 k-mesh) on 4 vCPUs (AMD EPYC).", "Together these used 43 vCPU-minutes.", "Its runs, timed or not, include those on the perfect crystal, but not any shared ones behind its element's energy."]}}